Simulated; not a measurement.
{"formula": "V4Pt2CN", "space_group": "P-3m1", "property": "magnetic moments under pressure", "method": {"name": "r²SCAN, from cells of slightly less and more volume with the shape and atoms relaxed, at 0 K", "program": "dft", "known_error": "In our tests of r²SCAN on three strongly magnetic metals, the net moment's fall with pressure was within 12% of the measured one in two of them, but three times too small in YFe₂, and in 29 crystals whose d ln m/d ln V was 1 or more, another meta-GGA found no magnetic order in half, and typically differed by a factor of two in the rest."}, "notes": ["The values leave out spin–orbit coupling."], "caution": "Some of these results are doubtful; see the notes after them.", "values": {"log_moment_slope_with_log_volume": null, "hydrostatic_bulk_modulus_GPa": 244}, "structure": {"cell": {"a": 2.88, "c": 12.966}, "sites": [["V", "2d", "1/3", "2/3", 0.0852], ["V", "2d", "1/3", "2/3", 0.4175], ["Pt", "2d", "1/3", "2/3", 0.7485], ["C", "1a", 0, 0, 0], ["N", "1b", 0, 0, 0.5]], "relaxed_in": "r²SCAN", "starting_structure": "a calculated one, made by putting other elements into a structure from the Materials Project or the Crystallography Open Database and relaxing it with the learned potential PET-OMat"}, "ground_state": {"method": "r²SCAN", "program": "dft", "energy_above_hull_meV_per_atom": 46, "magnetic_order": "antiferromagnetic", "kind_of_order_is_decided_in_this_method": false}, "notes_on_the_results": {"notes": ["With 2% less and more volume (steps of 0.02 in ln V), and the shape and atoms relaxed, in the same magnetic order, the pressure changes by +5.10 and −4.64 GPa, which is a bulk modulus of 244 GPa. Each 1% of volume changes a by 0.34% and c by 0.33%.", "The integral of the spin density's size, which is 0.16 μB per atom, changes by −73.30% when squeezed and by +40.55% when stretched. Those make no single slope, as where the spin state changes. The squeezed side alone gives a d ln m/d ln V of 36.65 and the stretched side 20.28, and neither counts as a result.", "The remaining notes are on the crystal's structure and ground state.", "The magnetic order is undecided, since the lowest states are too close to rank with confidence. DFT often gives a metal weak moments that the real one lacks, so this one's may not be real."]}, "run_times": {"this_property": ["r²SCAN relaxation in a fixed cell, 9 runs (8 atoms, 972 k-points, spin-polarised): from 18 s (2 steps) to 43 s (3 steps) on 16 vCPUs (AMD EPYC), summing to 5.2 min."]}}